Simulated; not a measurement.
{"formula": "Sr3Rh3Zn", "space_group": "Cmcm", "property": "plasma frequency and Fermi velocity", "method": {"name": "r²SCAN", "program": "The DFT code and BoltzTraP2 26.3.1", "known_error": "In our tests on 28 metals, its plasma frequencies missed the measured ones by 13% in the median and were mostly too high, most of all in the magnets Fe and FeSn, at 1.7 and 2.6 times the measured."}, "notes": ["BoltzTraP2 interpolated the bands from 740 irreducible k-points. The sums over the Fermi surface are at 300 K, without spin–orbit coupling. The plasma frequency is Drude's, unscreened. All electrons are taken to have one mean free path λ, which isn't calculated. Correlations that make electrons heavier are left out."], "structure": {"cell": {"a": 4.339, "b": 11.024, "c": 13.82}, "sites": [["Sr", "4c", 0, 0.0042, 0.25], ["Sr", "8f", 0, 0.2791, 0.6062], ["Rh", "4c", 0, 0.3152, 0.25], ["Rh", "8f", 0, 0.4343, 0.0862], ["Zn", "4a", 0, 0, 0]], "relaxed_in": "r²SCAN", "starting_structure": "a calculated one from the Alexandria database"}, "values": {"plasma_frequency_eV": 2.43, "rms_fermi_velocity_1e5_m_per_s": 3.58, "resistivity_times_mean_free_path_1e-16_ohm_m2": 33.1, "lowest_plasma_frequency_eV": 1.71, "highest_plasma_frequency_eV": 2.89, "resistivity_times_mean_free_path_along_best_axis_1e-16_ohm_m2": 22.5, "resistivity_times_mean_free_path_along_worst_axis_1e-16_ohm_m2": 51.4}, "ground_state": {"method": "r²SCAN", "program": "dft", "energy_above_hull_meV_per_atom": 0, "magnetic_order": "none"}, "notes_on_the_results": {"notes": ["The plasma frequency is 2.89 eV along a, 2.52 along b and 1.71 along c, with a root mean square of 2.43. On their own k-mesh, these sums have 0.41 states per eV and atom at the Fermi level.", "The resistivity times λ is 22.5 × 10⁻¹⁶ Ω m² along a, 37.4 along b and 51.4 along c, with a harmonic mean of 33.1."]}, "run_times": {"this_property": ["r²SCAN single point with band energies, 7 runs (14 atoms, 180 k-points): from 16 s (bands at 60 k-points) to 51 s (bands at 320 k-points) on 16 vCPUs (AMD EPYC), summing to 4.3 min.", "BoltzTraP2, band interpolation and Boltzmann transport, 4 runs (14 atoms, 7 bands): from 3 s (60 irreducible k-points) to 5 s (740 irreducible k-points) on 4 vCPUs (AMD EPYC), summing to 14 s.", "Together these used 71 vCPU-minutes."]}}